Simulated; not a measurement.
{"formula": "BaYZn2", "space_group": "P4/mmm", "property": "electric field gradients and quadrupole couplings", "method": {"name": "r²SCAN", "program": "dft", "known_error": "In our tests on 74 crystals, 83 quadrupole couplings of various elements lay typically 10% from the measured ones, and within 25% four times in five, though small ones can be far off."}, "notes": ["The gradients are for atoms at rest. Vzz is the tensor's principal value of largest size. A coupling is the size of eQVzz/h, for the isotope's tabulated quadrupole moment Q (Stone, IAEA, INDC(NDS)-0833, 2021)."], "caution": "Some of these results are doubtful; see the notes after them.", "values": {"sites": {"Ba": {"Vzz_1e21_V_per_m2": -10.8, "asymmetry": 0.0, "isotope": "137Ba", "quadrupole_coupling_size_MHz": 61.4, "highest_NQR_line_MHz": 30.7}, "Y": {"Vzz_1e21_V_per_m2": 7.51, "asymmetry": 0.0}, "Zn": {"Vzz_1e21_V_per_m2": -1.78, "asymmetry": 0.0, "Vzz_axis": "along c (towards a neighbouring Zn)", "isotope": "67Zn", "quadrupole_coupling_size_MHz": 5.26, "highest_NQR_line_MHz": 1.58}}}, "structure": {"cell": {"a": 3.769, "c": 7.72}, "sites": [["Ba", "1a", 0, 0, 0], ["Y", "1b", 0, 0, 0.5], ["Zn", "2h", 0.5, 0.5, 0.31]], "relaxed_in": "r²SCAN", "starting_structure": "a calculated one from the Alexandria database"}, "ground_state": {"method": "r²SCAN", "program": "dft", "energy_above_hull_meV_per_atom": 86, "magnetic_order": "none"}, "notes_on_the_results": {"notes": ["At Ba and Y, a coarser mesh of k-points may change the gradient by up to a quarter, or by 0.04 × 10²¹ V/m² where it is small."]}, "run_times": {"this_property": ["r²SCAN single point with electric field gradients (4 atoms, 8,820 k-points): 27 s on 16 vCPUs (Intel Xeon).", "r²SCAN single point with electric field gradients (4 atoms, 3,584 k-points): 38 s on 4 vCPUs (Intel Xeon).", "Together these used 9.7 vCPU-minutes."]}}